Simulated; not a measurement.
{"formula": "Th7Ir3", "space_group": "P6_3mc", "property": "plasma frequency and Fermi velocity", "method": {"name": "r²SCAN", "program": "The DFT code and BoltzTraP2 26.3.1", "known_error": "In our tests on 28 metals, its plasma frequencies missed the measured ones by 13% in the median and were mostly too high, most of all in the magnets Fe and FeSn, at 1.7 and 2.6 times the measured."}, "notes": ["BoltzTraP2 interpolated the bands from 1470 irreducible k-points. The sums over the Fermi surface are at 300 K, without spin–orbit coupling. The plasma frequency is Drude's, unscreened. All electrons are taken to have one mean free path λ, which isn't calculated. Correlations that make electrons heavier are left out."], "values": {"plasma_frequency_eV": 1.98, "rms_fermi_velocity_1e5_m_per_s": 1.95, "resistivity_times_mean_free_path_1e-16_ohm_m2": 26.8, "lowest_plasma_frequency_eV": 1.86, "highest_plasma_frequency_eV": 2.04, "resistivity_times_mean_free_path_along_best_axis_1e-16_ohm_m2": 25.8, "resistivity_times_mean_free_path_along_worst_axis_1e-16_ohm_m2": 29.1}, "structure": {"cell": {"a": 10.056, "c": 6.332}, "sites": [["Th", "2b", "1/3", "2/3", 0], ["Th", "6c", 0.1279, 0.8721, 0.1917], ["Th", "6c", 0.4577, 0.5423, 0.4896], ["Ir", "6c", 0.1872, 0.8128, 0.7468]], "relaxed_in": "r²SCAN", "starting_structure": "a calculated one from the Materials Project"}, "ground_state": {"method": "r²SCAN", "program": "dft", "energy_above_hull_meV_per_atom": 0, "magnetic_order": "none"}, "notes_on_the_results": {"notes": ["The plasma frequency is 2.04 eV in the ab plane and 1.86 along c, with a root mean square of 1.98. On their own k-mesh, these sums have 1.10 states per eV and atom at the Fermi level.", "The resistivity times λ is 25.8 × 10⁻¹⁶ Ω m² in the ab plane and 29.1 along c, with a harmonic mean of 26.8."]}, "run_times": {"this_property": ["r²SCAN single point with band energies, 13 runs (20 atoms, 112 k-points): from 32 s (bands at 25 k-points) to 3.3 min (bands at 555 k-points) on 16 vCPUs (AMD EPYC), summing to 28 min.", "BoltzTraP2, band interpolation and Boltzmann transport, 6 runs (20 atoms, 14 bands): from 3 s (25 irreducible k-points) to 25 s (1,470 irreducible k-points) on 4 vCPUs (AMD EPYC), summing to 47 s.", "Together these used 7.5 vCPU-hours."]}}